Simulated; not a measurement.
{"formula": "Rb3NaMn2Br8", "space_group": "P-3m1", "property": "effective masses", "method": {"name": "r²SCAN+U+rVV10 without spin–orbit coupling or phonons, as the bare bands' conductivity masses, averaged over each edge's carriers at 300 K", "program": "The DFT code and BoltzTraP2 26.3.1", "known_error": "We have no test on magnets, whose masses depend strongly on the functional and the U."}, "notes": ["A carrier's mass is the harmonic mean over directions.", "The distance to the next band is the least at one k-point, among the states within 0.1 eV of the edge.", "The masses are averaged over magnetic domains.", "The moments are held in their order, which a real crystal may have lost at 300 K. Another order, even of nearly the same energy, can halve or double a heavy mass.", "Values are capped at 50 mₑ. A heavier mass is only rough, and the interpolation's noise can make it far too light.", "These masses can depend strongly on the U, and with the same U two codes differed by a quarter in one of our tests. Real carriers in such a crystal may hop as small polarons, which are left out.", "The remaining notes are on the crystal's structure and ground state.", "In our tests on five chlorides and bromides, the gap in r²SCAN with a U was up to 1.5 eV too narrow.", "r²SCAN+U+rVV10 can choose the wrong magnetic order, or give one to a crystal that really has none."], "structure": {"cell": {"a": 7.639, "c": 9.653}, "sites": [["Rb", "1a", 0, 0, 0], ["Rb", "2d", "1/3", "2/3", 0.3953], ["Na", "1b", 0, 0, 0.5], ["Mn", "2d", "1/3", "2/3", 0.8063], ["Br", "2d", "1/3", "2/3", 0.0587], ["Br", "6i", 0.1639, 0.8361, 0.6896]], "relaxed_in": "r²SCAN+U+rVV10 (U = 1.7 eV on Mn)", "starting_structure": "a calculated one from the Alexandria database"}, "values": {"electron_mass_mₑ": 0.48, "electron_masses_by_direction_mₑ": {"in the ab plane": 0.49, "along c": 0.46}, "electron_density_of_states_mass_mₑ": 0.46, "effective_density_of_conduction_states_at_300_K_per_cm3": 7.8e+18, "distance_to_the_next_conduction_band_of_its_spin_eV": 0.35, "hole_mass_mₑ": 2.5, "hole_masses_by_direction_mₑ": {"in the ab plane": 1.6, "along c": "over 50"}, "hole_density_of_states_mass_mₑ": 5.3, "effective_density_of_valence_states_at_300_K_per_cm3": 3e+20, "distance_to_the_next_valence_band_of_its_spin_eV": 0.03}, "ground_state": {"method": "r²SCAN+U+rVV10", "program": "dft", "energy_above_hull_meV_per_atom": 60, "magnetic_order": "antiferromagnetic"}, "notes_on_the_results": {"notes": ["Holes: 1.65 mₑ in the ab plane and 550 along c, with a harmonic mean of 2.47. Their density-of-states mass, with all bands and valleys, is 5.27 mₑ. At the edge's own wavevector, the next band of its spin lies 0.05 eV lower. Among the states within 0.1 eV of the edge, that vertical distance falls to about 0.03 eV.", "The magnetic cell is twice as large as the crystal's primitive cell. That folds the bands, so the next band can be the same one, brought from another wavevector."]}, "run_times": {"this_property": ["r²SCAN+U+rVV10 single point with band energies, 6 runs (28 atoms, 72 k-points, spin-polarised): from 52 s (bands at 1 k-point) to 5.8 min (bands at 320 k-points) on 16 vCPUs, summing to 17 min.", "BoltzTraP2, band interpolation and Boltzmann transport (28 atoms, 18 bands, 408 irreducible k-points): 7 s on 4 vCPUs (AMD EPYC).", "Together these used 4.5 vCPU-hours."]}}